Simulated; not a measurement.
{"formula": "Tl3Nd2DyTe6", "space_group": "C2/m", "property": "refractive index and optical absorption", "method": {"name": "r²SCAN+rVV10 by independent particles, moved to HSE06's gap, without excitons, local fields, phonons or spin–orbit coupling", "program": "our DFT code", "known_error": "We have no test with 4f electrons held in the core, and in our tests on 54 other crystals with direct gaps over 1.2 eV, it missed the refractive index measured below the gap by 3% on average."}, "notes": ["The onsets share the error of HSE06's gap. In our tests on six semiconductors with 4f electrons in the core, HSE06's gap was narrower than the measured one, mostly an edge of absorption, by 0.35 eV on average and by up to 0.6.", "Coordinates of k are in the reciprocal axes of the conventional cell.", "The remaining notes are on the crystal's structure and ground state.", "Nd and Dy are calculated as trivalent, with their 4f electrons held in the core, so those moments and levels are left out. Their PAW files are pslibrary's, regenerated with an added f projector that was set by agreement with VASP.", "Without spin–orbit coupling, a narrow gap in r²SCAN+rVV10 of a compound of Sb, Te, Hg or Tl can be too wide as well as too narrow.", "With spin–orbit coupling a gap in r²SCAN+rVV10 is usually too narrow, so it needn't be nearer the real one than the gap without.", "The ground state's values with spin–orbit coupling are our DFT code's without it, plus the changes that VASP finds in r²SCAN, since our DFT code can't add it with our PAW files that hold 4f electrons in the core."], "caution": "Some of these results are doubtful; see the notes after them.", "values": {"refractive_index_at_long_wavelengths": 3.01, "electronic_permittivity": 9.08, "refractive_index_at_589_nm": 3.58, "refractive_index_at_589_nm_by_polarisation": {"along b": 3.57, "at 6° from a": 3.57, "nearly perpendicular to the ab plane": 3.59}, "birefringence_at_long_wavelengths": 0.03, "birefringence_at_589_nm": 0.026, "abbe_number": null, "onset_of_direct_absorption_at_1_per_μm_eV": 2.19, "onset_above_band_gap_eV": 1.26, "onset_of_direct_absorption_at_10_per_μm_eV": 2.73, "direct_absorption_at_589_nm_per_μm": 0.15, "efficiency_of_an_ideal_solar_cell_0.5_μm_thick_by_direct_absorption_percent": 6.3}, "structure": {"cell": {"a": 7.772, "b": 13.459, "c": 8.483, "beta": 107.78}, "sites": [["Tl", "2a", 0, 0, 0], ["Tl", "4g", 0, 0.3306, 0], ["Nd", "4h", 0, 0.1662, 0.5], ["Dy", "2d", 0, 0.5, 0.5], ["Te", "4i", 0.2489, 0, 0.7224], ["Te", "8j", 0.2359, 0.3373, 0.7198]], "relaxed_in": "r²SCAN+rVV10", "starting_structure": "a calculated one from the Alexandria database"}, "ground_state": {"method": "r²SCAN+rVV10", "program": "our DFT code", "energy_above_hull_meV_per_atom": 2, "magnetic_order_without_4f_moments": "none"}, "notes_on_the_results": {"notes": ["Every transition is moved up by 0.25 eV, which makes the least direct gap 1.73 eV, as in HSE06. The band gap in HSE06 is 0.93 eV, and without phonons nothing is absorbed between the two.", "The transition across r²SCAN+rVV10's least direct gap, at the zone-boundary point k = (0, 0, 0.5), is forbidden or nearly so: its Kane energy 2|p|²/m is under 0.01 eV. The first transition at that point whose mean Kane energy is 1 eV or more lies 1.02 eV higher.", "Direct absorption that is under 1 per μm, but can still matter in a thick piece, begins at the least direct gap of 1.73 eV.", "The polarisations' onsets lie close together: their spread, from where one reaches 1 per μm to where all do, is 0.03 eV.", "Up to 9 eV, the mean ε₂, smoothed by 0.1 eV, has peaks of 13 at 3.0 eV and 19 at 4.4 eV.", "Light of 589 nm lies above the direct gap, so the index there is the real part of a complex one, which we haven't tested and which can change fast with the wavelength. The mean index rises by 0.5860 from 656 to 486 nm, for an Abbe number of 4.4, which doesn't count, since the crystal absorbs at or near those wavelengths.", "Sunlight (AM1.5G) offers 51.7 mA/cm² above the band gap of 0.93 eV, of which a film 500 nm thick on a mirror, with no reflection at its front, absorbs 11.3 by direct transitions. With only the radiative loss of a perfect absorber with that gap, a film's efficiency would be 6.3%. With so indirect a gap a real film also absorbs with a phonon's help, as silicon does, and could be far more efficient.", "If p, d or f levels of Tl and Te form a band edge, spin–orbit coupling mixes them, which can brighten a weak or forbidden transition, though not one that parity forbids. The 4f electrons of Nd and Dy are held in the core, so every transition from or to them is missing, and the real crystal can absorb light below these onsets.", "Spin–orbit coupling, which is left out, narrows the least direct gap by an estimated 0.20 eV, and may move the onsets by as much. The absorption at 589 nm could then be much stronger.", "The remaining notes are on the crystal's structure and ground state.", "The ground state's band edges weren't searched for again with spin–orbit coupling, so its gap with that may be too wide."]}, "run_times": {"this_property": ["Our DFT code, HSE06 single point with band energies (12 atoms, 36 k-points, bands at 4 k-points): 2.1 min on 32 vCPUs (Intel Xeon).", "Our DFT code, r²SCAN+rVV10 single point with independent-particle optics (12 atoms, 100 k-points, 172 bands, k·p interpolation between the k-points): 87 s on 16 vCPUs (Intel Xeon).", "Our DFT code, r²SCAN+rVV10 single point with independent-particle optics (12 atoms, 100 k-points, 1 k-point for the optics, 36 empty bands): 29 s on 16 vCPUs (Intel Xeon).", "Together these used 1.7 vCPU-hours."]}}